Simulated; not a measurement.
{"material": "amorphous Al₅₈Si₂₁La₁₂Ba₉ oxide", "family": "silicate glasses and oxynitrides", "design": {"base": "Al", "second": "Ba", "second_percent": 9, "third": "La", "third_percent": 12, "fourth": "Si", "fourth_percent": 21, "nitrogen": 0}, "nominal_atomic_percent": {"Al": 22.66, "Ba": 3.52, "La": 4.69, "O": 60.94, "Si": 8.2}, "method": "One cell of this glass, which learned potentials quenched from the melt and DFT then relaxed. One cell's values scatter about the glass's. Springs kept the hot anions from pairing. So fast a quench leaves more disorder than a real glass has, and the composition may really crystallise or unmix. VASP then calculated the cells in r²SCAN+rVV10 at one k-point, without spin. A cell counts as relaxed if no force is over 0.15 eV/Å. A learned potential proposes how the ions follow a strain or a field, and directions in which it slides are pinned. That can leave one cell's modulus a fifth too high. The moduli are Voigt's averages, an upper bound. Neighbours are counted within 1.32 times the cation's usual distance to its three nearest anions, and their means are over the cations. The mean bond length averages each kind of bond's median. The formation energy is from the elements' crystals and molecules, whose runs had their own cutoff and k-meshes, with no correction. The electrons' responses are plain r²SCAN's. The spectrum is of independent electrons on a finer mesh, with the empty bands raised by HSE06's shift. Tauc's line is fitted where α is 30,000 to 200,000 per cm, and no gap is given where it ends well below the cells' lowest transitions. The index is at 633 nm, from ε∞ in a finite field, with that spectrum's dispersion.", "check_against_measurements": {"summary": "Against measurements on dense films and bulk glasses of oxides and oxynitrides, this method's mean error, and its root-mean-square error in a change, were: density 1% low and 5% (45 cases); Young's modulus 18% low and 21% (29 cases); index 1% high and 3% (34 cases); dielectric constant κ 3% low and 37% (76 cases); Tauc gap 13% low and 23% (31 cases, and 1 with no value). Over amorphous materials of all sorts, they were 1% high and 2% for 50 bond lengths, and 1% high and 13% for 53 coordination numbers. No formation energy or thermal conductivity was compared.", "properties": {"density": {"bar": "met", "least_change_taken_as_resolved": "12%"}, "Young's modulus": {"bar": "missed, with an error in a change of 21% (23% among films), against a bar of 11% and 64% for predicting no change", "least_change_taken_as_resolved": "26%"}, "refractive index": {"bar": "missed, with an error in a change of 4.1% among films, against a bar of 3.5% and 19% for predicting no change", "least_change_taken_as_resolved": "7%"}, "dielectric constant κ": {"bar": "missed, with an error in a change of 37% (45% among films), against a bar of 15% and 90% for predicting no change", "least_change_taken_as_resolved": "57%"}, "Tauc gap": {"bar": "missed, with an error in a change of 23%, against a bar of 9% and 39% for predicting no change", "least_change_taken_as_resolved": "26%"}, "mean bond length": {"bar": "missed, with an error in a change of 2.7% among films, against a bar of 2% and 22% for predicting no change", "least_change_taken_as_resolved": "4%"}, "mean coordination number": {"bar": "missed, with an error in a change of 13% (15% among films), against a bar of 10% and 69% for predicting no change", "least_change_taken_as_resolved": "17%"}}}, "atoms_in_the_cell": {"Al": 23, "Ba": 3, "La": 5, "O": 61, "Si": 8}, "density_g_per_cm3": 3.648, "youngs_modulus_gpa": 97.225, "mean_coordination": 4.974, "mean_bond_length_angstrom": 2.04, "formation_energy_ev_per_atom": -3.259, "bulk_modulus_gpa": 71.353, "shear_modulus_gpa": 38.19, "failures": [], "structure_from_the_learned_potential": {"cubic_cell_side_angstrom": 11.078, "positions_angstrom": {"Al": [[8.393, 5.07, 9.979], [0.052, 9.415, 3.425], [4.16, 4.982, 8.088], [6.644, 4.536, 7.432], [8.397, 4.375, 5.066], [2.933, 5.269, 10.315], [2.626, 7.251, 7.669], [4.382, 8.977, 5.873], [6.048, 6.894, 9.644], [2.355, 10.827, 9.402], [3.989, 0.374, 3.842], [6.055, 0.164, 6.383], [1.936, 3.171, 8.894], [7.097, 8.707, 4.864], [1.217, 1.165, 4.728], [3.873, 2.485, 6.258], [9.004, 8.072, 10.167], [0.167, 6.045, 9.27], [6.01, 2.679, 4.274], [9.482, 3.487, 8.045], [7.301, 3.89, 1.806], [2.554, 1.484, 0.393], [8.431, 10.987, 8.598]], "Ba": [[9.032, 1.01, 4.848], [10.856, 8.955, 6.92], [0.967, 4.56, 5.613]], "La": [[4.514, 5.832, 4.719], [8.695, 0.59, 0.869], [5.395, 1.818, 9.102], [5.402, 8.78, 1.223], [1.391, 6.413, 2.142]], "O": [[5.158, 3.596, 7.412], [8.951, 9.349, 8.99], [9.66, 0.451, 7.42], [4.793, 10.414, 4.946], [4.72, 6.896, 2.534], [4.289, 1.738, 0.591], [2.938, 1.366, 4.819], [2.858, 9.05, 8.779], [3.175, 8.482, 0.807], [5.119, 9.517, 7.377], [11.019, 7.814, 4.243], [0.24, 4.5, 2.11], [2.358, 5.778, 3.908], [1.455, 2.253, 1.402], [6.88, 2.282, 1.199], [7.756, 3.845, 8.667], [7.563, 3.525, 3.636], [3.66, 3.909, 9.488], [0.517, 1.554, 6.239], [2.845, 8.281, 6.218], [6.209, 10.983, 1.086], [9.893, 2.154, 1.93], [7.026, 5.058, 5.848], [8.589, 7.794, 5.161], [0.889, 6.815, 7.859], [1.316, 4.745, 9.796], [0.945, 11.008, 8.344], [5.79, 5.807, 8.325], [8.304, 8.786, 0.621], [8.675, 1.039, 9.909], [9.275, 3.46, 6.309], [2.329, 1.654, 9.725], [4.204, 10.874, 9.573], [0.509, 2.491, 3.834], [5.24, 1.474, 3.074], [3.303, 5.343, 0.922], [9.873, 4.979, 8.939], [10.524, 7.217, 10.335], [4.57, 3.441, 4.879], [5.599, 7.874, 5.224], [5.595, 6.373, 0.171], [2.034, 10.802, 0.176], [7.384, 10.19, 5.68], [9.668, 5.46, 4.524], [5.657, 4.513, 2.095], [7.148, 8.816, 3.024], [0.504, 10.664, 4.479], [3.431, 6.464, 9.155], [2.508, 3.147, 7.226], [6.663, 1.632, 5.452], [11.024, 2.565, 8.486], [1.071, 9.114, 2.079], [7.828, 6.759, 9.751], [3.332, 10.583, 2.439], [3.313, 5.766, 6.773], [9.18, 7.182, 2.585], [5.481, 8.548, 9.755], [8.18, 4.593, 0.517], [6.863, 0.391, 8.028], [4.572, 1.097, 7.068], [9.543, 9.828, 2.72]], "Si": [[9.58, 7.019, 4.177], [0.048, 1.108, 7.684], [8.541, 8.631, 2.213], [0.232, 2.899, 2.26], [5.583, 1.337, 1.461], [2.387, 9.732, 1.391], [4.469, 9.444, 8.84], [4.828, 5.722, 1.439]]}}, "structure_relaxed_by_dft": {"cubic_cell_side_angstrom": 11.004, "positions_angstrom": {"Al": [[8.288, 5.116, 9.981], [0.041, 9.318, 3.378], [4.066, 4.942, 7.98], [6.586, 4.573, 7.388], [8.355, 4.24, 5.166], [2.929, 5.24, 10.264], [2.553, 7.184, 7.617], [4.259, 8.929, 5.846], [5.982, 6.856, 9.524], [2.366, 10.775, 9.344], [3.998, 0.364, 3.765], [5.95, 0.137, 6.396], [1.862, 3.146, 8.861], [7.009, 8.619, 4.936], [1.202, 1.146, 4.612], [3.862, 2.498, 6.215], [8.891, 8.131, 10.146], [0.084, 5.94, 9.216], [6.001, 2.632, 4.244], [9.23, 3.166, 8.331], [7.324, 3.874, 1.84], [2.635, 1.463, 0.413], [8.42, 0.129, 8.396]], "Ba": [[8.916, 0.91, 4.726], [10.984, 8.909, 6.783], [0.923, 4.487, 5.649]], "La": [[4.512, 5.753, 4.65], [8.725, 0.569, 0.451], [5.296, 1.918, 9.057], [5.396, 8.72, 1.204], [1.34, 6.298, 2.134]], "O": [[5.114, 3.6, 7.306], [8.874, 9.736, 9.386], [9.715, 0.371, 7.226], [4.736, 10.344, 4.923], [4.777, 6.832, 2.497], [4.368, 1.731, 0.576], [2.914, 1.378, 4.67], [2.826, 8.999, 8.763], [3.169, 8.365, 0.751], [5.044, 9.478, 7.328], [10.926, 7.719, 4.204], [0.151, 4.402, 2.008], [2.322, 5.681, 3.873], [1.607, 2.238, 1.488], [6.968, 2.279, 1.129], [7.498, 3.944, 8.776], [7.582, 3.425, 3.645], [3.695, 3.905, 9.453], [0.635, 1.625, 6.147], [2.681, 8.317, 6.216], [6.318, 10.913, 0.98], [9.944, 1.95, 1.616], [6.949, 5.023, 5.77], [8.516, 7.717, 5.218], [0.825, 6.68, 7.786], [1.306, 4.713, 9.777], [1.01, 10.943, 8.241], [5.666, 5.871, 8.152], [8.131, 8.654, 0.695], [8.774, 1.632, 9.365], [9.049, 3.311, 6.513], [2.377, 1.659, 9.685], [4.204, 10.819, 9.554], [0.323, 2.391, 3.748], [5.314, 1.408, 3.023], [3.291, 5.272, 0.951], [9.764, 4.78, 9.039], [10.393, 7.233, 10.18], [4.544, 3.385, 4.8], [5.485, 7.808, 5.251], [5.558, 6.247, 0.099], [2.025, 10.73, 0.176], [7.321, 10.088, 5.769], [9.6, 5.359, 4.602], [5.647, 4.426, 2.11], [7.045, 8.794, 3.108], [0.508, 10.548, 4.457], [3.351, 6.425, 9.074], [2.555, 3.228, 7.227], [6.583, 1.573, 5.441], [0.078, 2.53, 8.429], [1.075, 9.022, 2.048], [7.768, 6.815, 9.613], [3.387, 10.46, 2.366], [3.266, 5.783, 6.661], [9.017, 7.091, 2.652], [5.461, 8.507, 9.705], [8.16, 4.72, 0.627], [6.776, 0.431, 8.028], [4.464, 1.083, 7.039], [9.466, 9.755, 2.686]], "Si": [[9.48, 6.914, 4.225], [0.14, 1.124, 7.56], [8.417, 8.563, 2.278], [0.238, 2.806, 2.158], [5.68, 1.323, 1.417], [2.394, 9.617, 1.344], [4.437, 9.395, 8.81], [4.835, 5.637, 1.413]]}}, "run_times": ["melt and quench on the learned potential PET-MAD-S 1.6 (with VASP's single points, to correct its pressure), 6 runs (100 to 102 atoms): 5,603 to 6,930 s each on 4 vCPUs (AMD EPYC, Intel Xeon).", "r²SCAN+rVV10 relaxation in VASP, 6 runs (100 to 102 atoms): 343 to 1,553 s each on 16 vCPUs (AMD EPYC, Intel Xeon).", "r²SCAN response to a field in VASP, 4 runs (100 to 102 atoms): 976 to 1,983 s each on 16 vCPUs (AMD EPYC).", "r²SCAN+rVV10 force constants in VASP, 4 runs (100 to 102 atoms): 529 to 798 s each on 16 vCPUs (AMD EPYC, Intel Xeon).", "r²SCAN+rVV10 elastic constants in VASP, 6 runs (100 to 102 atoms): 633 to 1,314 s each on 16 vCPUs (AMD EPYC, Intel Xeon).", "HSE06 levels in VASP, 4 runs (100 to 102 atoms): 142 to 248 s each on 16 vCPUs (AMD EPYC, Intel Xeon).", "r²SCAN optical spectrum in VASP, 4 runs (100 to 102 atoms): 545 to 1,121 s each on 16 vCPUs (AMD EPYC, Intel Xeon)."]}